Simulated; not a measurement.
{"material": "amorphous Hf₀.₅Sr₀.₅O₁.₂₉N₀.₁₄ on GaN", "family": "amorphous insulators on GaN and silicon carbide", "design": {"channel": "GaN", "host": "Hf", "guest": "Sr", "share": 0.5, "nitrogen": 0.1}, "what": "one periodic stack of amorphous Hf₀.₅Sr₀.₅O₁.₂₉N₀.₁₄ and GaN(0001), with two interfaces", "formula": "Ga120Hf22Sr22H18N128O63", "method": "Quenched from the melt with the learned potential PET-MAD, and partly relaxed in r²SCAN with the channel's inner planes held. The barriers use this stack's line-up, HSE06 edges for the channel, and dielectric-dependent PBE0 edges for the vibrating glass. The channel is two mirrored halves, whose backs are capped with hydrogen and face each other across a gap.", "check_against_measurements": {"summary": "Barriers for holes were compared with 18 photoemission values from three groups, mostly of simple oxides on GaN. A change of insulator within one group's values was 0.63 eV off, against 1.03 eV for predicting no change, but among the metal oxides alone it was hardly better than predicting no change. Barriers for electrons failed the same check (1.6 eV off, no better than no change), and oxynitrides, the interface's own dipole and the other properties are unchecked.", "properties": {"barrier for holes": {"bar": "missed, with an error in a change of 0.63 eV, where 0.5 was allowed and predicting no change gives 1.03", "least_change_taken_as_resolved": "0.65 eV"}}, "failed": {"barrier for electrons": "an error in a change of 1.63 eV, against a bar of 0.50 and 1.60 for predicting no change"}}, "known_limit": "Against 12 measured cases on GaN and SiC, ten of this method's conduction edges were within about 0.8 eV, as often high as low. MgO's was about 3 eV too low, and that of an oxide of Al and Ti 1.5 eV too high. So a change in the barrier for electrons between insulators was no better than predicting none.", "caveats": ["By our own rule, a cell is partly crystallised if its cations' strongest Bragg peak is over half a perfect crystal's. Glassy ones have 0.15 to 0.4 of it, and some lie between.", "The hybrid's gaps of these glasses can miss those of real films by about 2 eV either way. Silica's is 9.9 eV against a measured 8.9 (Afanas'ev and Stesmans, 2000), and MgO's barriers on GaN are 2.3 eV for holes and 0.1 for electrons, against a measured 1.2 and 2.8 (Supardan and colleagues, 2019)."], "against_photoemission": "This very pair wasn't compared. In the check's HfO₂ on GaN, the barrier for holes is 0.31 eV above the median of 2 series of measurements (whose values span 1.3 eV). Nitrogen moves the valence edge, and this design may miss by another amount.", "quench_ps": 13.8, "partly_crystallised": false, "strongest_bragg_peak_of_the_cations": 0.218, "barriers_ev": {"electrons": 1.297, "holes": 0.279}, "r2scan_gap_at_one_k_point_ev": 0.026, "largest_force_left_ev_angstrom": 0.162, "structure_from_learned_potential": {"lattice_angstrom": [[9.567, 5.524, 0.0], [-9.567, 5.524, 0.0], [0.0, 0.0, 48.826]], "sites_fractional": [["Ga", 0.0012, 0.4999, 0.5669], ["Ga", 0.1658, 0.8349, 0.5739], ["Ga", 0.9952, 0.9957, 0.5736], ["Ga", 0.1664, 0.3339, 0.5765], ["Ga", 0.3376, 0.67, 0.5767], ["Ga", 0.3262, 0.1638, 0.5748], ["Ga", 0.5011, 0.4998, 0.5762], ["Ga", 0.6668, 0.8283, 0.5742], ["Ga", 0.4951, 0.0051, 0.5738], ["Ga", 0.6631, 0.33, 0.5643], ["Ga", 0.8287, 0.6651, 0.5751], ["Ga", 0.8295, 0.1627, 0.5763], ["N", 0.1679, 0.6677, 0.5617], ["N", 0.3288, 0.0009, 0.5604], ["N", 0.1619, 0.1661, 0.5616], ["N", 0.3333, 0.4996, 0.5631], ["N", 0.5023, 0.8389, 0.5622], ["N", 0.4948, 0.3296, 0.5614], ["N", 0.6647, 0.6619, 0.5606], ["N", 0.8311, 0.9997, 0.5618], ["N", 0.6678, 0.1654, 0.5604], ["N", 0.8323, 0.4995, 0.5611], ["N", 0.9957, 0.8291, 0.5612], ["N", 0.9969, 0.3301, 0.5624], ["Ga", 0.17, 0.6695, 0.5207], ["Ga", 0.3329, 0.0006, 0.5209], ["Ga", 0.1659, 0.1665, 0.5216], ["Ga", 0.3334, 0.5002, 0.5224], ["Ga", 0.5006, 0.8337, 0.5219], ["Ga", 0.4957, 0.3331, 0.5204], ["Ga", 0.6661, 0.6661, 0.5212], ["Ga", 0.8328, 0.9993, 0.5216], ["Ga", 0.667, 0.1632, 0.52], ["Ga", 0.8342, 0.5028, 0.5193], ["Ga", 0.9997, 0.8333, 0.5213], ["Ga", 0.9999, 0.3302, 0.521], ["N", 0.0, 0.5, 0.5083], ["N", 0.1667, 0.8333, 0.5083], ["N", 0.0, 0.0, 0.5083], ["N", 0.1667, 0.3333, 0.5083], ["N", 0.3333, 0.6667, 0.5083], ["N", 0.3333, 0.1667, 0.5083], ["N", 0.5, 0.5, 0.5083], ["N", 0.6667, 0.8333, 0.5083], ["N", 0.5, 0.0, 0.5083], ["N", 0.6667, 0.3333, 0.5083], ["N", 0.8333, 0.6667, 0.5083], ["N", 0.8333, 0.1667, 0.5083], ["Ga", 0.0, 0.5, 0.4683], ["Ga", 0.1667, 0.8333, 0.4683], ["Ga", 0.0, 0.0, 0.4683], ["Ga", 0.1667, 0.3333, 0.4683], ["Ga", 0.3333, 0.6667, 0.4683], ["Ga", 0.3333, 0.1667, 0.4683], ["Ga", 0.5, 0.5, 0.4683], ["Ga", 0.6667, 0.8333, 0.4683], ["Ga", 0.5, 0.0, 0.4683], ["Ga", 0.6667, 0.3333, 0.4683], ["Ga", 0.8333, 0.6667, 0.4683], ["Ga", 0.8333, 0.1667, 0.4683], ["N", 0.1667, 0.6667, 0.4551], ["N", 0.3333, 1.0, 0.4551], ["N", 0.1667, 0.1667, 0.4551], ["N", 0.3333, 0.5, 0.4551], ["N", 0.5, 0.8333, 0.4551], ["N", 0.5, 0.3333, 0.4551], ["N", 0.6667, 0.6667, 0.4551], ["N", 0.8333, 1.0, 0.4551], ["N", 0.6667, 0.1667, 0.4551], ["N", 0.8333, 0.5, 0.4551], ["N", 0.0, 0.8333, 0.4551], ["N", 1.0, 0.3333, 0.4551], ["Ga", 0.1667, 0.6667, 0.4151], ["Ga", 0.3333, 1.0, 0.4151], ["Ga", 0.1667, 0.1667, 0.4151], ["Ga", 0.3333, 0.5, 0.4151], ["Ga", 0.5, 0.8333, 0.4151], ["Ga", 0.5, 0.3333, 0.4151], ["Ga", 0.6667, 0.6667, 0.4151], ["Ga", 0.8333, 1.0, 0.4151], ["Ga", 0.6667, 0.1667, 0.4151], ["Ga", 0.8333, 0.5, 0.4151], ["Ga", 0.0, 0.8333, 0.4151], ["Ga", 1.0, 0.3333, 0.4151], ["N", 0.0, 0.5, 0.402], ["N", 0.1667, 0.8333, 0.402], ["N", 0.0, 0.0, 0.402], ["N", 0.1667, 0.3333, 0.402], ["N", 0.3333, 0.6667, 0.402], ["N", 0.3333, 0.1667, 0.402], ["N", 0.5, 0.5, 0.402], ["N", 0.6667, 0.8333, 0.402], ["N", 0.5, 0.0, 0.402], ["N", 0.6667, 0.3333, 0.402], ["N", 0.8333, 0.6667, 0.402], ["N", 0.8333, 0.1667, 0.402], ["Ga", 0.0, 0.5, 0.3619], ["Ga", 0.1667, 0.8333, 0.3619], ["Ga", 0.0, 0.0, 0.3619], ["Ga", 0.1667, 0.3333, 0.3619], ["Ga", 0.3333, 0.6667, 0.3619], ["Ga", 0.3333, 0.1667, 0.3619], ["Ga", 0.5, 0.5, 0.3619], ["Ga", 0.6667, 0.8333, 0.3619], ["Ga", 0.5, 0.0, 0.3619], ["Ga", 0.6667, 0.3333, 0.3619], ["Ga", 0.8333, 0.6667, 0.3619], ["Ga", 0.8333, 0.1667, 0.3619], ["N", 0.1667, 0.6667, 0.3488], ["N", 0.3333, 1.0, 0.3488], ["N", 0.1667, 0.1667, 0.3488], ["N", 0.3333, 0.5, 0.3488], ["N", 0.5, 0.8333, 0.3488], ["N", 0.5, 0.3333, 0.3488], ["N", 0.6667, 0.6667, 0.3488], ["N", 0.8333, 1.0, 0.3488], ["N", 0.6667, 0.1667, 0.3488], ["N", 0.8333, 0.5, 0.3488], ["N", 0.0, 0.8333, 0.3488], ["N", 1.0, 0.3333, 0.3488], ["H", 0.3333, 1.0, 0.3279], ["H", 0.1667, 0.1667, 0.3279], ["H", 0.3333, 0.5, 0.3279], ["H", 0.5, 0.8333, 0.3279], ["H", 0.6667, 0.6667, 0.3279], ["H", 0.6667, 0.1667, 0.3279], ["H", 0.8333, 0.5, 0.3279], ["H", 0.0, 0.8333, 0.3279], ["H", 1.0, 0.3333, 0.3279], ["Ga", 0.0018, 0.5037, 0.0006], ["Ga", 0.1718, 0.8421, 0.0043], ["Ga", 0.9926, 0.9898, 0.9999], ["Ga", 0.1688, 0.3401, 0.9985], ["Ga", 0.3329, 0.6732, 0.0017], ["Ga", 0.327, 0.1689, 0.9975], ["Ga", 0.5022, 0.5033, 0.0096], ["Ga", 0.664, 0.8347, 0.9988], ["Ga", 0.4998, 0.9982, 0.9978], ["Ga", 0.6679, 0.3361, 0.9989], ["Ga", 0.8362, 0.6667, 0.0015], ["Ga", 0.8423, 0.1683, 0.0026], ["N", 0.1663, 0.6698, 0.0144], ["N", 0.3418, 0.011, 0.013], ["N", 0.1594, 0.1667, 0.0115], ["N", 0.3342, 0.5038, 0.0134], ["N", 0.5019, 0.8361, 0.0134], ["N", 0.4997, 0.3334, 0.0124], ["N", 0.67, 0.6714, 0.0131], ["N", 0.8295, 0.9956, 0.0135], ["N", 0.6689, 0.1681, 0.0114], ["N", 0.8322, 0.4982, 0.0131], ["N", 0.9989, 0.8317, 0.0151], ["N", 0.0055, 0.3399, 0.0134], ["Ga", 0.1661, 0.6667, 0.0541], ["Ga", 0.3359, 0.0024, 0.0532], ["Ga", 0.1654, 0.1664, 0.0523], ["Ga", 0.3305, 0.5, 0.0545], ["Ga", 0.501, 0.8347, 0.0533], ["Ga", 0.4999, 0.33, 0.0539], ["Ga", 0.6699, 0.6704, 0.0544], ["Ga", 0.8331, 0.9991, 0.0535], ["Ga", 0.6664, 0.1662, 0.0525], ["Ga", 0.8333, 0.4992, 0.0534], ["Ga", 0.9999, 0.8338, 0.0543], ["Ga", 0.0011, 0.3345, 0.0535], ["N", 0.0, 0.5, 0.0663], ["N", 0.1667, 0.8333, 0.0663], ["N", 0.0, 0.0, 0.0663], ["N", 0.1667, 0.3333, 0.0663], ["N", 0.3333, 0.6667, 0.0663], ["N", 0.3333, 0.1667, 0.0663], ["N", 0.5, 0.5, 0.0663], ["N", 0.6667, 0.8333, 0.0663], ["N", 0.5, 0.0, 0.0663], ["N", 0.6667, 0.3333, 0.0663], ["N", 0.8333, 0.6667, 0.0663], ["N", 0.8333, 0.1667, 0.0663], ["Ga", 0.0, 0.5, 0.1064], ["Ga", 0.1667, 0.8333, 0.1064], ["Ga", 0.0, 0.0, 0.1064], ["Ga", 0.1667, 0.3333, 0.1064], ["Ga", 0.3333, 0.6667, 0.1064], ["Ga", 0.3333, 0.1667, 0.1064], ["Ga", 0.5, 0.5, 0.1064], ["Ga", 0.6667, 0.8333, 0.1064], ["Ga", 0.5, 0.0, 0.1064], ["Ga", 0.6667, 0.3333, 0.1064], ["Ga", 0.8333, 0.6667, 0.1064], ["Ga", 0.8333, 0.1667, 0.1064], ["N", 0.1667, 0.6667, 0.1195], ["N", 0.3333, 1.0, 0.1195], ["N", 0.1667, 0.1667, 0.1195], ["N", 0.3333, 0.5, 0.1195], ["N", 0.5, 0.8333, 0.1195], ["N", 0.5, 0.3333, 0.1195], ["N", 0.6667, 0.6667, 0.1195], ["N", 0.8333, 1.0, 0.1195], ["N", 0.6667, 0.1667, 0.1195], ["N", 0.8333, 0.5, 0.1195], ["N", 0.0, 0.8333, 0.1195], ["N", 1.0, 0.3333, 0.1195], ["Ga", 0.1667, 0.6667, 0.1596], ["Ga", 0.3333, 1.0, 0.1596], ["Ga", 0.1667, 0.1667, 0.1596], ["Ga", 0.3333, 0.5, 0.1596], ["Ga", 0.5, 0.8333, 0.1596], ["Ga", 0.5, 0.3333, 0.1596], ["Ga", 0.6667, 0.6667, 0.1596], ["Ga", 0.8333, 1.0, 0.1596], ["Ga", 0.6667, 0.1667, 0.1596], ["Ga", 0.8333, 0.5, 0.1596], ["Ga", 0.0, 0.8333, 0.1596], ["Ga", 1.0, 0.3333, 0.1596], ["N", 0.0, 0.5, 0.1727], ["N", 0.1667, 0.8333, 0.1727], ["N", 0.0, 0.0, 0.1727], ["N", 0.1667, 0.3333, 0.1727], ["N", 0.3333, 0.6667, 0.1727], ["N", 0.3333, 0.1667, 0.1727], ["N", 0.5, 0.5, 0.1727], ["N", 0.6667, 0.8333, 0.1727], ["N", 0.5, 0.0, 0.1727], ["N", 0.6667, 0.3333, 0.1727], ["N", 0.8333, 0.6667, 0.1727], ["N", 0.8333, 0.1667, 0.1727], ["Ga", 0.0, 0.5, 0.2128], ["Ga", 0.1667, 0.8333, 0.2128], ["Ga", 0.0, 0.0, 0.2128], ["Ga", 0.1667, 0.3333, 0.2128], ["Ga", 0.3333, 0.6667, 0.2128], ["Ga", 0.3333, 0.1667, 0.2128], ["Ga", 0.5, 0.5, 0.2128], ["Ga", 0.6667, 0.8333, 0.2128], ["Ga", 0.5, 0.0, 0.2128], ["Ga", 0.6667, 0.3333, 0.2128], ["Ga", 0.8333, 0.6667, 0.2128], ["Ga", 0.8333, 0.1667, 0.2128], ["N", 0.1667, 0.6667, 0.2259], ["N", 0.3333, 1.0, 0.2259], ["N", 0.1667, 0.1667, 0.2259], ["N", 0.3333, 0.5, 0.2259], ["N", 0.5, 0.8333, 0.2259], ["N", 0.5, 0.3333, 0.2259], ["N", 0.6667, 0.6667, 0.2259], ["N", 0.8333, 1.0, 0.2259], ["N", 0.6667, 0.1667, 0.2259], ["N", 0.8333, 0.5, 0.2259], ["N", 0.0, 0.8333, 0.2259], ["N", 1.0, 0.3333, 0.2259], ["H", 0.3333, 1.0, 0.2468], ["H", 0.1667, 0.1667, 0.2468], ["H", 0.3333, 0.5, 0.2468], ["H", 0.5, 0.8333, 0.2468], ["H", 0.6667, 0.6667, 0.2468], ["H", 0.6667, 0.1667, 0.2468], ["H", 0.8333, 0.5, 0.2468], ["H", 0.0, 0.8333, 0.2468], ["H", 1.0, 0.3333, 0.2468], ["O", 0.9474, 0.9421, 0.9636], ["Sr", 0.0125, 0.9561, 0.8737], ["Hf", 0.8647, 0.2012, 0.6516], ["O", 0.9064, 0.0989, 0.8629], ["Sr", 0.8371, 0.5497, 0.6856], ["O", 0.2311, 0.1196, 0.838], ["O", 0.832, 0.9487, 0.9109], ["O", 0.3498, 0.694, 0.6128], ["O", 0.161, 0.7046, 0.764], ["Sr", 0.5246, 0.6059, 0.8796], ["O", 0.338, 0.4007, 0.8539], ["O", 0.2792, 0.0119, 0.7181], ["Sr", 0.5114, 0.7835, 0.8158], ["O", 0.4857, 0.3527, 0.9], ["O", 0.3081, 0.1674, 0.6131], ["Sr", 0.0974, 0.3272, 0.8713], ["O", 0.0567, 0.4465, 0.905], ["N", 0.6139, 0.7696, 0.7241], ["Hf", 0.3422, 0.2265, 0.8737], ["O", 0.5133, 0.216, 0.849], ["O", 0.4904, 0.943, 0.7499], ["N", 0.5255, 0.8945, 0.8967], ["O", 0.729, 0.0384, 0.6716], ["Hf", 0.4834, 0.8047, 0.9369], ["Hf", 0.3722, 0.1147, 0.8121], ["O", 0.3464, 0.8736, 0.6611], ["N", 0.1516, 0.9937, 0.6596], ["Sr", 0.5186, 0.8993, 0.6996], ["Hf", 0.131, 0.1453, 0.633], ["Hf", 0.9959, 0.8056, 0.6352], ["O", 0.6969, 0.7016, 0.7788], ["O", 0.6572, 0.6191, 0.9192], ["Hf", 0.1713, 0.8493, 0.69], ["O", 0.6068, 0.4936, 0.6683], ["O", 0.6702, 0.072, 0.8513], ["Sr", 0.3353, 0.028, 0.9347], ["O", 0.1699, 0.8728, 0.9672], ["Hf", 0.8491, 0.1291, 0.8244], ["O", 0.6666, 0.3243, 0.9599], ["Sr", 0.302, 0.594, 0.7471], ["O", 0.3287, 0.6915, 0.9645], ["Hf", 0.268, 0.3699, 0.8143], ["O", 0.9645, 0.7645, 0.8446], ["O", 0.3173, 0.2585, 0.7903], ["Sr", 0.8983, 0.9497, 0.6933], ["Hf", 0.8124, 0.742, 0.8168], ["O", 0.8632, 0.1737, 0.9646], ["Sr", 0.0739, 0.0554, 0.7792], ["O", 0.169, 0.8534, 0.6113], ["Hf", 0.3369, 0.0184, 0.6373], ["Sr", 0.8993, 0.6643, 0.7531], ["O", 0.6717, 0.7976, 0.611], ["Sr", 0.5378, 0.4593, 0.7722], ["O", 0.0592, 0.2685, 0.8179], ["O", 0.5367, 0.4883, 0.6124], ["O", 0.0207, 0.5339, 0.9623], ["O", 0.9547, 0.7608, 0.914], ["Hf", 0.1799, 0.5355, 0.9362], ["O", 0.9762, 0.816, 0.7896], ["O", 0.3735, 0.5979, 0.9196], ["O", 0.1747, 0.187, 0.896], ["Sr", 0.7211, 0.433, 0.9088], ["Hf", 0.6992, 0.1693, 0.9493], ["O", 0.6379, 0.7986, 0.9596], ["Hf", 0.6406, 0.6491, 0.6388], ["O", 0.9957, 0.7743, 0.7106], ["O", 0.0322, 0.1862, 0.6641], ["O", 0.1414, 0.3115, 0.6137], ["O", 0.4924, 0.0548, 0.6099], ["Hf", 0.2937, 0.8916, 0.7482], ["O", 0.841, 0.6589, 0.9635], ["Sr", 0.0341, 0.6455, 0.8786], ["O", 0.8142, 0.2856, 0.8103], ["Hf", 0.4675, 0.0122, 0.8641], ["O", 0.7432, 0.5305, 0.8094], ["N", 0.3723, 0.93, 0.8297], ["O", 0.836, 0.65, 0.6127], ["O", 0.8146, 0.4467, 0.8635], ["Sr", 0.0538, 0.1542, 0.9399], ["Hf", 0.7333, 0.0316, 0.8889], ["Sr", 0.4369, 0.4313, 0.9423], ["O", 0.5217, 0.6865, 0.6655], ["O", 0.84, 0.3592, 0.6597], ["Hf", 0.8008, 0.7898, 0.9369], ["O", 0.1835, 0.719, 0.9215], ["Hf", 0.7285, 0.8677, 0.7584], ["O", 0.4654, 0.1704, 0.6618], ["Sr", 0.2301, 0.6161, 0.6513], ["O", 0.0539, 0.6958, 0.6599], ["O", 0.8012, 0.1491, 0.6135], ["Sr", 0.6248, 0.3357, 0.6326], ["Sr", 0.5615, 0.903, 0.6328], ["O", 0.2667, 0.9904, 0.7804], ["O", 0.7383, 0.1907, 0.9098], ["O", 0.8273, 0.7624, 0.6601], ["Sr", 0.135, 0.7647, 0.8099], ["O", 0.666, 0.7359, 0.8426], ["N", 0.7207, 0.9884, 0.7919], ["Sr", 0.368, 0.2352, 0.6966], ["O", 0.3163, 0.1965, 0.9609], ["O", 0.6753, 0.5217, 0.7254], ["Hf", 0.0373, 0.7143, 0.9468], ["O", 0.9935, 0.9819, 0.6124], ["Sr", 0.6709, 0.1579, 0.7702], ["Hf", 0.5631, 0.5914, 0.7031], ["O", 0.1882, 0.3847, 0.9608], ["N", 0.8361, 0.9616, 0.8035], ["O", 0.9103, 0.9851, 0.7419], ["N", 0.3541, 0.5468, 0.7941], ["O", 0.38, 0.4545, 0.7172], ["N", 0.5197, 0.9902, 0.9582], ["Hf", 0.7085, 0.3604, 0.8297], ["O", 0.3262, 0.0388, 0.8861], ["O", 0.5582, 0.2522, 0.7952], ["O", 0.2644, 0.7595, 0.712]]}, "structure_after_r2scan": {"lattice_angstrom": [[9.567, 5.524, 0.0], [-9.567, 5.524, 0.0], [0.0, 0.0, 48.826]], "sites_fractional": [["Ga", 0.0031, 0.4994, 0.5778], ["Ga", 0.1687, 0.8322, 0.5739], ["Ga", 0.9976, 0.9963, 0.5734], ["Ga", 0.1661, 0.3353, 0.576], ["Ga", 0.3401, 0.671, 0.5762], ["Ga", 0.3293, 0.1646, 0.5743], ["Ga", 0.5037, 0.5001, 0.5772], ["Ga", 0.6689, 0.8282, 0.575], ["Ga", 0.4987, 0.0045, 0.5738], ["Ga", 0.6673, 0.3323, 0.565], ["Ga", 0.8311, 0.664, 0.5752], ["Ga", 0.8341, 0.1657, 0.5765], ["N", 0.1701, 0.6665, 0.5618], ["N", 0.3319, 0.0013, 0.5606], ["N", 0.1644, 0.1664, 0.5616], ["N", 0.3369, 0.4995, 0.563], ["N", 0.5065, 0.8398, 0.562], ["N", 0.4973, 0.3307, 0.5614], ["N", 0.6667, 0.6625, 0.561], ["N", 0.8326, 0.9994, 0.5621], ["N", 0.67, 0.1659, 0.5606], ["N", 0.8356, 0.5008, 0.5613], ["N", 0.9987, 0.83, 0.5615], ["N", 0.9985, 0.3309, 0.5622], ["Ga", 0.1675, 0.6664, 0.522], ["Ga", 0.3328, 1.0, 0.5212], ["Ga", 0.1659, 0.1671, 0.5217], ["Ga", 0.3337, 0.5001, 0.5227], ["Ga", 0.5007, 0.8336, 0.522], ["Ga", 0.4968, 0.3335, 0.5208], ["Ga", 0.6665, 0.666, 0.5217], ["Ga", 0.8329, 0.9999, 0.522], ["Ga", 0.6675, 0.1639, 0.5205], ["Ga", 0.837, 0.5033, 0.5208], ["Ga", 0.9999, 0.833, 0.5216], ["Ga", 0.9999, 0.3332, 0.5223], ["N", 0.0, 0.5, 0.5083], ["N", 0.1667, 0.8333, 0.5083], ["N", 0.0, 0.0, 0.5083], ["N", 0.1667, 0.3333, 0.5083], ["N", 0.3333, 0.6667, 0.5083], ["N", 0.3333, 0.1667, 0.5083], ["N", 0.5, 0.5, 0.5083], ["N", 0.6667, 0.8333, 0.5083], ["N", 0.5, 0.0, 0.5083], ["N", 0.6667, 0.3333, 0.5083], ["N", 0.8333, 0.6667, 0.5083], ["N", 0.8333, 0.1667, 0.5083], ["Ga", 0.0, 0.5, 0.4683], ["Ga", 0.1667, 0.8333, 0.4683], ["Ga", 0.0, 0.0, 0.4683], ["Ga", 0.1667, 0.3333, 0.4683], ["Ga", 0.3333, 0.6667, 0.4683], ["Ga", 0.3333, 0.1667, 0.4683], ["Ga", 0.5, 0.5, 0.4683], ["Ga", 0.6667, 0.8333, 0.4683], ["Ga", 0.5, 0.0, 0.4683], ["Ga", 0.6667, 0.3333, 0.4683], ["Ga", 0.8333, 0.6667, 0.4683], ["Ga", 0.8333, 0.1667, 0.4683], ["N", 0.1667, 0.6667, 0.4551], ["N", 0.3333, 1.0, 0.4551], ["N", 0.1667, 0.1667, 0.4551], ["N", 0.3333, 0.5, 0.4551], ["N", 0.5, 0.8333, 0.4551], ["N", 0.5, 0.3333, 0.4551], ["N", 0.6667, 0.6667, 0.4551], ["N", 0.8333, 1.0, 0.4551], ["N", 0.6667, 0.1667, 0.4551], ["N", 0.8333, 0.5, 0.4551], ["N", 0.0, 0.8333, 0.4551], ["N", 1.0, 0.3333, 0.4551], ["Ga", 0.1667, 0.6667, 0.4151], ["Ga", 0.3333, 1.0, 0.4151], ["Ga", 0.1667, 0.1667, 0.4151], ["Ga", 0.3333, 0.5, 0.4151], ["Ga", 0.5, 0.8333, 0.4151], ["Ga", 0.5, 0.3333, 0.4151], ["Ga", 0.6667, 0.6667, 0.4151], ["Ga", 0.8333, 1.0, 0.4151], ["Ga", 0.6667, 0.1667, 0.4151], ["Ga", 0.8333, 0.5, 0.4151], ["Ga", 0.0, 0.8333, 0.4151], ["Ga", 1.0, 0.3333, 0.4151], ["N", 0.0, 0.5, 0.402], ["N", 0.1667, 0.8333, 0.402], ["N", 0.0, 0.0, 0.402], ["N", 0.1667, 0.3333, 0.402], ["N", 0.3333, 0.6667, 0.402], ["N", 0.3333, 0.1667, 0.402], ["N", 0.5, 0.5, 0.402], ["N", 0.6667, 0.8333, 0.402], ["N", 0.5, 0.0, 0.402], ["N", 0.6667, 0.3333, 0.402], ["N", 0.8333, 0.6667, 0.402], ["N", 0.8333, 0.1667, 0.402], ["Ga", 0.0, 0.5, 0.3619], ["Ga", 0.1667, 0.8333, 0.3619], ["Ga", 0.0, 0.0, 0.3619], ["Ga", 0.1667, 0.3333, 0.3619], ["Ga", 0.3333, 0.6667, 0.3619], ["Ga", 0.3333, 0.1667, 0.3619], ["Ga", 0.5, 0.5, 0.3619], ["Ga", 0.6667, 0.8333, 0.3619], ["Ga", 0.5, 0.0, 0.3619], ["Ga", 0.6667, 0.3333, 0.3619], ["Ga", 0.8333, 0.6667, 0.3619], ["Ga", 0.8333, 0.1667, 0.3619], ["N", 0.1667, 0.6667, 0.3488], ["N", 0.3333, 1.0, 0.3488], ["N", 0.1667, 0.1667, 0.3488], ["N", 0.3333, 0.5, 0.3488], ["N", 0.5, 0.8333, 0.3488], ["N", 0.5, 0.3333, 0.3488], ["N", 0.6667, 0.6667, 0.3488], ["N", 0.8333, 1.0, 0.3488], ["N", 0.6667, 0.1667, 0.3488], ["N", 0.8333, 0.5, 0.3488], ["N", 0.0, 0.8333, 0.3488], ["N", 1.0, 0.3333, 0.3488], ["H", 0.3333, 1.0, 0.3279], ["H", 0.1667, 0.1667, 0.3279], ["H", 0.3333, 0.5, 0.3279], ["H", 0.5, 0.8333, 0.3279], ["H", 0.6667, 0.6667, 0.3279], ["H", 0.6667, 0.1667, 0.3279], ["H", 0.8333, 0.5, 0.3279], ["H", 0.0, 0.8333, 0.3279], ["H", 1.0, 0.3333, 0.3279], ["Ga", 0.0008, 0.5036, 0.0008], ["Ga", 0.1724, 0.8425, 0.0034], ["Ga", 0.9914, 0.9885, 0.9996], ["Ga", 0.1675, 0.3385, 0.9985], ["Ga", 0.3324, 0.67, 0.0014], ["Ga", 0.3273, 0.17, 0.9984], ["Ga", 0.5018, 0.5021, 0.0022], ["Ga", 0.6631, 0.8329, 0.9982], ["Ga", 0.4996, 0.997, 0.9967], ["Ga", 0.667, 0.3321, 0.998], ["Ga", 0.8331, 0.6646, 0.001], ["Ga", 0.8384, 0.1668, 0.0024], ["N", 0.1667, 0.6704, 0.0143], ["N", 0.3416, 0.0096, 0.0129], ["N", 0.1568, 0.1648, 0.0121], ["N", 0.3332, 0.5018, 0.0134], ["N", 0.5011, 0.8351, 0.0129], ["N", 0.5015, 0.3329, 0.0126], ["N", 0.669, 0.6708, 0.0129], ["N", 0.8284, 0.9948, 0.0134], ["N", 0.6666, 0.1654, 0.012], ["N", 0.8305, 0.4965, 0.013], ["N", 0.9986, 0.83, 0.0147], ["N", 0.003, 0.3385, 0.0133], ["Ga", 0.1665, 0.6669, 0.0537], ["Ga", 0.3363, 0.0026, 0.0529], ["Ga", 0.1649, 0.1663, 0.0523], ["Ga", 0.3326, 0.4998, 0.0535], ["Ga", 0.501, 0.8347, 0.0528], ["Ga", 0.5005, 0.3324, 0.0529], ["Ga", 0.6675, 0.6683, 0.0533], ["Ga", 0.8325, 0.9985, 0.0531], ["Ga", 0.6656, 0.1662, 0.0523], ["Ga", 0.8325, 0.4989, 0.053], ["Ga", 0.9995, 0.8332, 0.0539], ["Ga", 0.0011, 0.3344, 0.0532], ["N", 0.0, 0.5, 0.0663], ["N", 0.1667, 0.8333, 0.0663], ["N", 0.0, 0.0, 0.0663], ["N", 0.1667, 0.3333, 0.0663], ["N", 0.3333, 0.6667, 0.0663], ["N", 0.3333, 0.1667, 0.0663], ["N", 0.5, 0.5, 0.0663], ["N", 0.6667, 0.8333, 0.0663], ["N", 0.5, 0.0, 0.0663], ["N", 0.6667, 0.3333, 0.0663], ["N", 0.8333, 0.6667, 0.0663], ["N", 0.8333, 0.1667, 0.0663], ["Ga", 0.0, 0.5, 0.1064], ["Ga", 0.1667, 0.8333, 0.1064], ["Ga", 0.0, 0.0, 0.1064], ["Ga", 0.1667, 0.3333, 0.1064], ["Ga", 0.3333, 0.6667, 0.1064], ["Ga", 0.3333, 0.1667, 0.1064], ["Ga", 0.5, 0.5, 0.1064], ["Ga", 0.6667, 0.8333, 0.1064], ["Ga", 0.5, 0.0, 0.1064], ["Ga", 0.6667, 0.3333, 0.1064], ["Ga", 0.8333, 0.6667, 0.1064], ["Ga", 0.8333, 0.1667, 0.1064], ["N", 0.1667, 0.6667, 0.1195], ["N", 0.3333, 1.0, 0.1195], ["N", 0.1667, 0.1667, 0.1195], ["N", 0.3333, 0.5, 0.1195], ["N", 0.5, 0.8333, 0.1195], ["N", 0.5, 0.3333, 0.1195], ["N", 0.6667, 0.6667, 0.1195], ["N", 0.8333, 1.0, 0.1195], ["N", 0.6667, 0.1667, 0.1195], ["N", 0.8333, 0.5, 0.1195], ["N", 0.0, 0.8333, 0.1195], ["N", 1.0, 0.3333, 0.1195], ["Ga", 0.1667, 0.6667, 0.1596], ["Ga", 0.3333, 1.0, 0.1596], ["Ga", 0.1667, 0.1667, 0.1596], ["Ga", 0.3333, 0.5, 0.1596], ["Ga", 0.5, 0.8333, 0.1596], ["Ga", 0.5, 0.3333, 0.1596], ["Ga", 0.6667, 0.6667, 0.1596], ["Ga", 0.8333, 1.0, 0.1596], ["Ga", 0.6667, 0.1667, 0.1596], ["Ga", 0.8333, 0.5, 0.1596], ["Ga", 0.0, 0.8333, 0.1596], ["Ga", 1.0, 0.3333, 0.1596], ["N", 0.0, 0.5, 0.1727], ["N", 0.1667, 0.8333, 0.1727], ["N", 0.0, 0.0, 0.1727], ["N", 0.1667, 0.3333, 0.1727], ["N", 0.3333, 0.6667, 0.1727], ["N", 0.3333, 0.1667, 0.1727], ["N", 0.5, 0.5, 0.1727], ["N", 0.6667, 0.8333, 0.1727], ["N", 0.5, 0.0, 0.1727], ["N", 0.6667, 0.3333, 0.1727], ["N", 0.8333, 0.6667, 0.1727], ["N", 0.8333, 0.1667, 0.1727], ["Ga", 0.0, 0.5, 0.2128], ["Ga", 0.1667, 0.8333, 0.2128], ["Ga", 0.0, 0.0, 0.2128], ["Ga", 0.1667, 0.3333, 0.2128], ["Ga", 0.3333, 0.6667, 0.2128], ["Ga", 0.3333, 0.1667, 0.2128], ["Ga", 0.5, 0.5, 0.2128], ["Ga", 0.6667, 0.8333, 0.2128], ["Ga", 0.5, 0.0, 0.2128], ["Ga", 0.6667, 0.3333, 0.2128], ["Ga", 0.8333, 0.6667, 0.2128], ["Ga", 0.8333, 0.1667, 0.2128], ["N", 0.1667, 0.6667, 0.2259], ["N", 0.3333, 1.0, 0.2259], ["N", 0.1667, 0.1667, 0.2259], ["N", 0.3333, 0.5, 0.2259], ["N", 0.5, 0.8333, 0.2259], ["N", 0.5, 0.3333, 0.2259], ["N", 0.6667, 0.6667, 0.2259], ["N", 0.8333, 1.0, 0.2259], ["N", 0.6667, 0.1667, 0.2259], ["N", 0.8333, 0.5, 0.2259], ["N", 0.0, 0.8333, 0.2259], ["N", 1.0, 0.3333, 0.2259], ["H", 0.3333, 1.0, 0.2468], ["H", 0.1667, 0.1667, 0.2468], ["H", 0.3333, 0.5, 0.2468], ["H", 0.5, 0.8333, 0.2468], ["H", 0.6667, 0.6667, 0.2468], ["H", 0.6667, 0.1667, 0.2468], ["H", 0.8333, 0.5, 0.2468], ["H", 0.0, 0.8333, 0.2468], ["H", 1.0, 0.3333, 0.2468], ["O", 0.9425, 0.9379, 0.9635], ["Sr", 0.0245, 0.9595, 0.8751], ["Hf", 0.8782, 0.2072, 0.6516], ["O", 0.9206, 0.1134, 0.8625], ["Sr", 0.8466, 0.5581, 0.687], ["O", 0.2335, 0.1225, 0.8392], ["O", 0.8404, 0.9423, 0.9103], ["O", 0.366, 0.6967, 0.6123], ["O", 0.1762, 0.7319, 0.7648], ["Sr", 0.5222, 0.629, 0.8784], ["O", 0.3544, 0.4058, 0.8565], ["O", 0.2742, 0.0261, 0.7173], ["Sr", 0.5435, 0.834, 0.8165], ["O", 0.4839, 0.305, 0.906], ["O", 0.3142, 0.1685, 0.6125], ["Sr", 0.109, 0.3318, 0.8738], ["O", 0.0421, 0.4352, 0.9068], ["N", 0.5944, 0.7686, 0.7293], ["Hf", 0.3499, 0.2257, 0.8751], ["O", 0.516, 0.22, 0.8509], ["O", 0.505, 0.9914, 0.7483], ["N", 0.5167, 0.8737, 0.8937], ["O", 0.7442, 0.0496, 0.6726], ["Hf", 0.4757, 0.7989, 0.9356], ["Hf", 0.3783, 0.1289, 0.8128], ["O", 0.348, 0.8731, 0.6607], ["N", 0.1596, 0.0002, 0.6589], ["Sr", 0.5292, 0.9115, 0.7002], ["Hf", 0.1397, 0.1497, 0.6322], ["Hf", 0.0009, 0.8111, 0.6349], ["O", 0.7034, 0.7222, 0.783], ["O", 0.6413, 0.6169, 0.9186], ["Hf", 0.1847, 0.8571, 0.6895], ["O", 0.6158, 0.4976, 0.6698], ["O", 0.6705, 0.0646, 0.8489], ["Sr", 0.3414, 0.0477, 0.9339], ["O", 0.1747, 0.878, 0.9665], ["Hf", 0.8612, 0.1561, 0.8254], ["O", 0.6737, 0.3142, 0.9593], ["Sr", 0.3226, 0.6222, 0.7494], ["O", 0.3274, 0.686, 0.9642], ["Hf", 0.2829, 0.3973, 0.8169], ["O", 0.9674, 0.7646, 0.8468], ["O", 0.3231, 0.2812, 0.7926], ["Sr", 0.9264, 0.9616, 0.693], ["Hf", 0.8183, 0.7638, 0.8213], ["O", 0.8538, 0.1642, 0.9647], ["Sr", 0.0782, 0.0733, 0.7829], ["O", 0.1745, 0.8512, 0.6114], ["Hf", 0.3448, 0.0212, 0.6369], ["Sr", 0.9194, 0.716, 0.7527], ["O", 0.6766, 0.7991, 0.6117], ["Sr", 0.5466, 0.4798, 0.7743], ["O", 0.0734, 0.2989, 0.8203], ["O", 0.543, 0.4894, 0.6132], ["O", 0.0191, 0.5386, 0.963], ["O", 0.947, 0.7526, 0.9142], ["Hf", 0.1709, 0.5304, 0.9368], ["O", 0.9783, 0.8321, 0.795], ["O", 0.3586, 0.5899, 0.918], ["O", 0.1869, 0.1943, 0.8986], ["Sr", 0.7235, 0.448, 0.9135], ["Hf", 0.6988, 0.1581, 0.9454], ["O", 0.6355, 0.8016, 0.9588], ["Hf", 0.651, 0.6531, 0.6399], ["O", 0.0063, 0.7828, 0.7088], ["O", 0.0469, 0.1934, 0.6642], ["O", 0.1464, 0.3155, 0.6135], ["O", 0.4986, 0.0519, 0.61], ["Hf", 0.3048, 0.9202, 0.748], ["O", 0.8365, 0.6543, 0.963], ["Sr", 0.0297, 0.6391, 0.8792], ["O", 0.821, 0.3151, 0.8135], ["Hf", 0.4708, 0.0131, 0.8648], ["O", 0.7097, 0.5488, 0.8195], ["N", 0.3846, 0.9455, 0.8291], ["O", 0.8384, 0.6558, 0.6131], ["O", 0.8043, 0.45, 0.8677], ["Sr", 0.0358, 0.1483, 0.9387], ["Hf", 0.7311, 0.9914, 0.8829], ["Sr", 0.413, 0.4169, 0.9392], ["O", 0.5499, 0.7046, 0.6683], ["O", 0.8624, 0.3699, 0.6606], ["Hf", 0.7943, 0.7842, 0.9368], ["O", 0.1785, 0.7141, 0.9217], ["Hf", 0.7341, 0.8782, 0.7595], ["O", 0.4731, 0.1722, 0.6616], ["Sr", 0.1891, 0.6024, 0.6422], ["O", 0.0565, 0.7031, 0.6601], ["O", 0.8063, 0.151, 0.614], ["Sr", 0.6412, 0.3425, 0.6341], ["Sr", 0.5652, 0.9002, 0.6346], ["O", 0.2685, 0.0102, 0.781], ["O", 0.7382, 0.1507, 0.907], ["O", 0.838, 0.771, 0.6606], ["Sr", 0.1469, 0.7807, 0.8109], ["O", 0.7159, 0.8141, 0.8535], ["N", 0.7494, 0.0296, 0.7883], ["Sr", 0.3675, 0.2458, 0.694], ["O", 0.3095, 0.1973, 0.9625], ["O", 0.698, 0.5522, 0.7275], ["Hf", 0.0385, 0.7183, 0.9468], ["O", 0.999, 0.9858, 0.6121], ["Sr", 0.6864, 0.1933, 0.7709], ["Hf", 0.5729, 0.6048, 0.7053], ["O", 0.1749, 0.3773, 0.9609], ["N", 0.8361, 0.9833, 0.8054], ["O", 0.9182, 0.9538, 0.7432], ["N", 0.376, 0.5803, 0.7988], ["O", 0.3941, 0.4615, 0.7192], ["N", 0.5157, 0.9869, 0.9568], ["Hf", 0.7037, 0.3759, 0.8333], ["O", 0.3155, 0.0254, 0.8849], ["O", 0.5646, 0.2741, 0.797], ["O", 0.2822, 0.7847, 0.7143]]}, "definitions": "The barrier for holes is the channel's valence edge less the insulator's, and that for electrons is the insulator's conduction edge less the channel's. By our own rule, the glass's valence edge passes over one filled level for every 20 anions, which in oxides usually puts it 0.2 to 0.7 eV under the highest, and with nitrogen can put it further. Its conduction edge passes over up to as many empty levels that are spread over fewer than ten atoms.", "run_times": ["r²SCAN and HSE06 on the channel's crystal (4 atoms): 11 s on 16 vCPUs (Intel Xeon).", "melt, quench and vibrations of the glass with PET-MAD, 6 runs (102 atoms): 2,044 to 2,172 s each on 4 vCPUs (AMD EPYC).", "r²SCAN relaxation of the glass in the DFT code, 6 runs (102 atoms): 205 to 390 s each on 16 vCPUs (AMD EPYC, Intel Xeon).", "levels of the glass in the DFT code, once with HSE06 and twice with dielectric-dependent PBE0, 6 runs (102 atoms): 421 to 715 s each on 16 vCPUs (AMD EPYC).", "melt and quench of the insulator on the channel with PET-MAD, 10 runs (283 atoms): 630 to 1,562 s each on 16 vCPUs (AMD EPYC).", "r²SCAN relaxation of the stack in the DFT code, 10 runs (373 atoms): 557 to 1,647 s each on 16 vCPUs (Intel Xeon)."]}